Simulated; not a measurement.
{"formula": "Li4NpO5", "space_group": "I4/m", "property": "phonon spectrum", "method": {"name": "harmonic phonons by finite displacements in r²SCAN", "program": "The DFT code for the forces and phonopy 4.13 for the interpolation, with our own scripts for the force constants and sums", "known_error": "In our tests of r²SCAN on magnetic insulators, mostly with a U, the highest optical frequency at Γ, without any longitudinal shift, was typically 1% from the measured one and at worst 35% (17 crystals), and the entropy, which lacks the spins' part, up to 22% too low (4)."}, "notes": ["The force constants are from frozen waves at 6 distinct wavevectors, on a superlattice that is at least 8 Å across.", "In its magnetic state the force constants repeat in a cell 2 times the primitive one, in which modes are counted.", "The LO–TO splitting is from Born charges and ε∞ found by perturbation theory with PBEsol+U, on the crystal as relaxed in PBEsol+U, with a U of 4 eV on Np, so the longitudinal modes and the highest frequency are less sure than the rest.", "The modes are counted in a larger cell than the crystal's primitive one, and each wave holds several of the crystal's own. So Γ, the zone's boundary and a wave that doubles the cell are here the larger cell's, and no frequency counts as the crystal's value at one of those.", "On a superlattice under 10 Å across the displacements may be off by 5% or more, since it has few of the long waves on which they rest.", "The sums over the modes are given whether or not the crystal survives to each temperature, and leave out anharmonicity, thermal expansion and the spins' part.", "An instability between the calculated wavevectors could be missed, as could a weak one to a uniform strain.", "The Debye temperature is that of a Debye spectrum with the same mean frequency, and can lie far from the usual one, which rests on the sound waves.", "Wavevectors q are in the reciprocal axes of the conventional cell.", "The vibrations are calculated without spin–orbit coupling, which can shift them with such heavy atoms.", "We haven't tested the vibrations of any compound of Np, Pu, Am or Cm against measurement.", "The remaining notes are on the crystal's structure and ground state.", "A partly filled 5f shell has several states in r²SCAN, and a calculation can end in one that is up to 0.1 eV per atom above the lowest, with another gap and another ranking of the magnetic orders.", "The ground state's moments on neptunium are the spins alone, without the orbital moments that spin–orbit coupling brings. The real moments on neptunium, and their order, may be quite different, or they may vanish.", "r²SCAN puts the filled 5f levels of neptunium too high and the empty ones too low, so the real gap may be much wider than r²SCAN's, as it was by 1.5 to 2 eV in our tests of three dioxides.", "With spin–orbit coupling a gap in r²SCAN is usually too narrow, so it needn't be nearer the real one than the gap without.", "r²SCAN can choose the wrong magnetic order, or give one to a crystal that really has none."], "values": {"has_imaginary_modes": false, "highest_frequency_cm-1": 753, "dispersion_in_the_larger_cell_cm-1": {"(ζ, 0, 0)": {"ζ = 0": [0, 0, 0, 104, 104, 105, 191, 202, 202, 209, 209, 210, 212, 222, 223, 223, 223, 241, 247, 250, 260, 265, 267, 269, 288, 288, 288, 291, 297, 297, 327, 335, 339, 344, 354, 354, 354, 354, 356, 383, 391, 394, 415, 417, 422, 432, 432, 447, 462, 472, 477, 499, 530, 593, 630, 630, 650, 707, 739, 751], "ζ = 1/4*": [38, 42, 63, 96, 98, 110, 183, 200, 203, 203, 203, 208, 217, 219, 222, 226, 234, 244, 244, 246, 257, 265, 269, 269, 277, 288, 291, 295, 305, 314, 317, 320, 333, 334, 340, 349, 359, 369, 369, 395, 396, 397, 412, 416, 426, 430, 434, 441, 461, 469, 480, 495, 530, 586, 600, 624, 686, 710, 742, 751], "ζ = 1/2": [72, 72, 76, 76, 105, 105, 183, 183, 199, 199, 205, 205, 223, 223, 224, 224, 239, 239, 246, 246, 257, 257, 267, 267, 290, 290, 294, 294, 306, 306, 321, 321, 326, 326, 336, 336, 370, 370, 390, 390, 403, 403, 412, 412, 429, 429, 436, 436, 463, 463, 486, 486, 545, 545, 613, 613, 708, 708, 748, 748]}, "(ζ, ζ, 0)": {"ζ = 0": [0, 0, 0, 104, 104, 105, 191, 202, 202, 209, 209, 210, 212, 222, 223, 223, 223, 241, 247, 250, 260, 265, 267, 269, 288, 288, 288, 291, 297, 297, 327, 335, 339, 344, 354, 354, 354, 354, 356, 383, 391, 394, 415, 417, 422, 432, 432, 447, 462, 472, 477, 499, 530, 593, 630, 630, 650, 707, 739, 751], "ζ = 1/4*": [51, 57, 84, 92, 95, 111, 177, 190, 194, 197, 210, 214, 219, 220, 220, 222, 241, 242, 244, 252, 254, 264, 264, 273, 281, 288, 289, 300, 300, 300, 316, 325, 329, 330, 333, 356, 364, 376, 377, 389, 401, 404, 411, 416, 420, 428, 437, 440, 457, 462, 480, 492, 547, 571, 598, 616, 702, 713, 743, 751], "ζ = 1/2": [78, 78, 86, 86, 120, 120, 165, 165, 188, 188, 223, 223, 226, 226, 227, 227, 229, 229, 252, 252, 261, 261, 270, 270, 283, 283, 284, 284, 303, 303, 305, 305, 334, 334, 358, 358, 372, 372, 398, 398, 400, 400, 415, 415, 422, 422, 442, 442, 446, 446, 483, 483, 559, 559, 599, 599, 727, 727, 739, 739]}, "(0, 0, ζ)": {"ζ = 0": [0, 0, 0, 104, 104, 105, 191, 202, 202, 209, 209, 212, 222, 223, 223, 223, 223, 247, 250, 260, 265, 267, 269, 288, 288, 288, 291, 291, 292, 297, 297, 335, 335, 339, 344, 354, 354, 354, 354, 383, 391, 394, 415, 417, 422, 422, 432, 432, 447, 462, 499, 530, 593, 593, 630, 630, 650, 693, 707, 739], "ζ = 1/4*": [61, 61, 101, 105, 105, 134, 187, 187, 193, 193, 198, 218, 218, 221, 226, 235, 235, 245, 245, 251, 265, 272, 279, 280, 280, 281, 284, 284, 288, 305, 305, 319, 319, 330, 333, 364, 364, 366, 368, 368, 373, 396, 402, 426, 426, 426, 432, 432, 456, 468, 540, 555, 602, 602, 627, 627, 637, 649, 738, 743], "ζ = 1/2": [96, 96, 96, 96, 156, 156, 176, 176, 176, 176, 212, 212, 230, 230, 230, 230, 236, 236, 247, 247, 271, 271, 276, 276, 276, 276, 284, 284, 297, 297, 310, 310, 310, 310, 314, 314, 374, 374, 374, 374, 398, 398, 408, 408, 431, 431, 431, 431, 470, 470, 599, 599, 603, 603, 618, 618, 618, 618, 750, 750]}}, "density_of_states": {"bin_width_cm-1": 40, "percent_of_modes": [0, 2, 6, 2, 8, 11, 13, 12, 7, 8, 11, 3, 1, 3, 2, 3, 2, 2, 3]}, "mean_frequency_cm-1": 341, "mean_frequency_by_element_cm-1": {"Li": 332, "Np": 169, "O": 382}, "debye_temperature_of_the_mean_frequency_K": 654, "widest_gap_cm-1": 8, "branch_groups": [{"branches": 6, "range_cm-1": [0, 157], "kinetic_energy_percent": {"Np": 77, "O": 16}}, {"branches": 54, "range_cm-1": [165, 753], "kinetic_energy_percent": {"O": 54, "Li": 44}}], "zero_point_energy_meV_per_atom": 63.4, "vibrational_free_energy_meV_per_atom": {"50 K": 63, "100 K": 62, "200 K": 54, "298 K": 39, "600 K": -46, "1000 K": -214}, "vibrational_entropy_J_per_K_mol_atoms": {"50 K": 0.8, "100 K": 3.7, "200 K": 11.6, "298 K": 18.7, "600 K": 34.0, "1000 K": 46.2}, "isochoric_heat_capacity_J_per_K_mol_atoms": {"50 K": 1.9, "100 K": 7.2, "200 K": 15.7, "298 K": 19.6, "600 K": 23.4, "1000 K": 24.3}, "isochoric_specific_heat_at_298_K_J_per_g_K": 0.57, "mean_on_site_force_constant_N_per_m": {"Li": 50, "Np": 735, "O": 167}, "rms_displacement_along_one_axis_at_298_K_Å": {"Li": 0.126, "Np": 0.058, "O": 0.088}, "rms_displacement_along_one_axis_at_0_K_Å": {"Li": 0.091, "Np": 0.025, "O": 0.059}, "rms_displacement_by_axis_at_298_K_Å": {"Li": {"c": 0.136, "perpendicular to c": 0.121}, "Np": {"c": 0.053, "perpendicular to c": 0.06}, "O": {"c": 0.094, "perpendicular to c": 0.085}}}, "structure": {"cell": {"a": 6.654, "c": 4.416}, "sites": [["Li", "8h", 0.1886, 0.4153, 0], ["Np", "2a", 0, 0, 0], ["O", "2b", 0, 0, 0.5], ["O", "8h", 0.0871, 0.7132, 0]], "relaxed_in": "r²SCAN", "starting_structure": "a calculated one from the Materials Project"}, "ground_state": {"method": "r²SCAN", "program": "dft", "energy_above_hull_meV_per_atom": 0, "magnetic_order": "antiferromagnetic"}, "notes_on_the_results": {"notes": ["At Γ the optical modes are at 104 (×2), 105, 191, 202 (×2), 209 (×2), 210, 212, 222, 223 (×2), 223 (×2), 247, 250, 260, 265, 267, 269, 288 (×2), 288, 291 (×2), 297 (×2), 335 (×2), 339, 344, 354 (×2), 354 (×2), 383, 391, 394, 415, 417, 422 (×2), 432 (×2), 447, 462, 477, 499, 530, 593 (×2), 630 (×2), 650, 707 and 739 cm⁻¹. That is without the field of a longitudinal wave, with which the highest is 751 cm⁻¹.", "On the zone's boundary, where a wave doubles the cell, the lowest mode at each point is 72 cm⁻¹ at q = (1/2, 0, 0), 78 cm⁻¹ at q = (1/2, 1/2, 0), 94 cm⁻¹ at q = (1/2, 0, 1/2), 96 cm⁻¹ at q = (0, 0, 1/2) and 102 cm⁻¹ at q = (1/2, 1/2, 1/2). The softest has 74% of its kinetic energy on Np and 19% on O, and moves the atoms mostly perpendicular to c.", "The forces are those of its calculated antiferromagnetic order at 0 K.", "The dispersion's lines are in the reciprocal axes of the conventional cell, and run from Γ up to the wave that doubles the cell in which modes are counted, so each point also has the modes that are folded onto it. A point with * is interpolated, which is least sure for the lowest branches, and can make a real mode imaginary. At ζ = 0 the longitudinal modes have their shift for that direction. On a superlattice under 10 Å across, a low mode with * can be off by half or more, as one was in our test of HfVGe."]}, "run_times": {"this_property": ["r²SCAN single point, 72 runs (spin-polarised): from 22 s (40 atoms, 4×4×4 k-mesh) to 3.8 min (80 atoms, 32 k-points) on 16 vCPUs, summing to 2.8 h.", "PBEsol+U single point, 2 runs (40 atoms, 3×3×3 k-mesh, spin-polarised): 15 to 16 s each on 4 vCPUs (AMD EPYC).", "PBEsol+U single point (40 atoms, 96 k-points, spin-polarised): 15 s on 16 vCPUs (AMD EPYC).", "PBEsol+U search for the lowest filling of the orbitals (40 atoms, 2×2×2 k-mesh, spin-polarised, light settings): 13 s on 4 vCPUs (AMD EPYC).", "PBEsol+U relaxation (40 atoms, 3×3×3 k-mesh, spin-polarised, 7 steps): 36 s on 16 vCPUs (AMD EPYC).", "PBEsol+U single point with band energies, 2 runs (40 atoms, 96 k-points, spin-polarised): 32 s (bands at 9 k-points) and 45 s (bands at 43 k-points) on 16 vCPUs (AMD EPYC).", "PBEsol+U DFPT permittivity and Born charges with their ground state (40 atoms, 45 k-points, spin-polarised): 9.1 min on 16 vCPUs (AMD EPYC).", "phonopy, phonon spectrum and thermal properties from given force constants (20 atoms): 4 s on 4 vCPUs (AMD EPYC).", "phonopy, phonon density of states from given force constants (20 atoms): 3 s on 4 vCPUs (AMD EPYC).", "phonopy, phonon dispersion from given force constants (20 atoms): 2 s on 4 vCPUs (AMD EPYC).", "Together these used 48 vCPU-hours."]}}